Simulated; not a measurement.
{"formula": "K3NpPu2O9", "space_group": "Cm", "property": "magnetic ground state among collinear orders", "method": {"name": "r²SCAN+U (U = 1 eV on Np and 1 eV on Pu)", "program": "dft", "known_error": "Our tests don't give its error for the magnetic order of a compound of Np or Pu, and it can choose the wrong order, or give one to a crystal that really has none."}, "notes": ["The moments are spins alone, and a site's is that within a sphere whose radius is about 0.4 of its atom's shortest bond.", "A label such as Pu1 counts that element's sites, in the structure's order.", "The values with spin–orbit coupling rest on a further run, with no atom moved and the spins started along c. All the others leave it out. A small change in an actinide's spin doesn't show that the coupling matters little.", "The moments on neptunium and plutonium are the spins alone, without the orbital moment, which opposes the spin and is usually as large or larger. The real moments on neptunium and plutonium, and their order, may be quite different, or they may vanish.", "With spin–orbit coupling a gap in r²SCAN+U is usually too narrow, so it needn't be nearer the real one than the gap without.", "With a U, an order of the f orbitals can distort a crystal far more than it really does."], "caution": "Some of these results are doubtful; see the notes after them.", "values": {"magnetic_order": "antiferromagnetic", "kind_of_order_is_decided_in_this_method": true, "net_moment_μB_per_formula_unit": 0.0, "site_moments_μB": {"Np": [1.09, -1.09], "Pu1": [3.44, -3.44], "Pu2": [2.79, -2.79], "O6": [0.05, -0.05], "O1": [0.05, -0.05], "O2": [0.07, -0.07], "O5": [0.06, -0.06]}, "with_spin_orbit": {"sizes_of_spin_moments_μB": {"Np": 1.02, "Pu": {"from": 2.61, "to": 3.26}}}, "without_it_on_the_same_k_points": {"sizes_of_spin_moments_μB": {"Np": 1.09, "Pu": {"from": 2.79, "to": 3.44}}}, "list_of_orders": [{"order": "the ground state's order (spins opposed in all of the Np–Pu2 pairs at 4.27 Å, none of the Pu1–Pu2 pairs at 4.28 Å, none of the Np–Pu1 pairs at 4.30 Å and none of the Np–Np pairs at 6.05 Å)", "energy_meV_per_magnetic_atom": -11.4}, {"order": "Np opposed to Pu (spins opposed in all of the Np–Pu2 pairs at 4.27 Å, none of the Pu1–Pu2 pairs at 4.28 Å, all of the Np–Pu1 pairs at 4.30 Å and none of the Np–Np pairs at 6.05 Å)", "energy_meV_per_magnetic_atom": -9.1}, {"order": "spins opposed in 2/3 of the Np–Pu2 pairs at 4.27 Å, 1/3 of the Pu1–Pu2 pairs at 4.28 Å, 1/3 of the Np–Pu1 pairs at 4.30 Å and all of the Np–Np pairs at 6.05 Å", "energy_meV_per_magnetic_atom": -7.9}, {"order": "spins opposed in all of the Np–Pu2 pairs at 4.27 Å, all of the Pu1–Pu2 pairs at 4.28 Å, all of the Np–Pu1 pairs at 4.30 Å and none of the Np–Np pairs at 6.05 Å", "energy_meV_per_magnetic_atom": -4.2}, {"order": "parallel spins", "energy_meV_per_magnetic_atom": 0}]}, "structure": {"cell": {"a": 10.512, "b": 6.048, "c": 7.412, "beta": 90.15}, "sites": [["K", "2a", 0, 0, 0], ["K", "2a", 0.3321, 0, 0.3373], ["K", "2a", 0.6655, 0, 0.6703], ["Np", "2a", 0.6655, 0, 0.1709], ["Pu", "2a", 0.3327, 0, 0.8344], ["Pu", "2a", 0.9992, 0, 0.5022], ["O", "2a", 0.1626, 0, 0.6634], ["O", "2a", 0.506, 0, 0.0107], ["O", "2a", 0.8288, 0, 0.332], ["O", "4b", 0.0838, 0.256, 0.3321], ["O", "4b", 0.2444, 0.2592, 0.0122], ["O", "4b", 0.4171, 0.2556, 0.6655]], "relaxed_in": "r²SCAN+U (U = 1 eV on Np and 1 eV on Pu)", "starting_structure": "a calculated one from the Alexandria database"}, "ground_state": {"method": "r²SCAN+U", "program": "dft", "energy_above_hull_meV_per_atom": 51}, "notes_on_the_results": {"notes": ["By their coarse meshes of k-points, the list's energies can be several meV off.", "The crystal's structure is within 0.1 Å of space group P3m1.", "The crystal's relaxation began in space group P-3m1 with 15 atoms in the primitive cell, and didn't keep that symmetry.", "Spins are opposed in all of the Np–Pu2 pairs at 4.27 Å and in none of the Pu1–Pu2 pairs at 4.28 Å. The spins form (001) layers 2.5 Å apart, three up and three down. The pairs that O bridges at over 140° are Pu–O–Pu at 4.28 Å (179 to 180°), all parallel; and Np–O–Pu at 4.28 Å (179 to 180°), half opposed.", "This is the lowest state found from 24 collinear starts. The list's distances and energies, per Np or Pu atom, are from rougher runs with fewer k-points, on the structure relaxed from parallel spins. With the two compared states relaxed and with the full k-points, this state lies 11.5 meV per Np or Pu atom below parallel spins. The list leaves out further states, from −7.5 up.", "The electrons with a U may settle in several states, and this is the lowest that a search found in this cell. The orbitals with a U have less symmetry than the starting structure, and the atoms were free to follow. A run that starts from free atoms' orbitals, with high parallel spins, ends instead in a metal. That lies 17 meV per atom above the lowest state that a search of the orbitals finds, with both on a starting guess that a learned potential had relaxed and DFT hadn't."]}}